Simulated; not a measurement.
{"formula": "U2O2Cl5", "space_group": "Cmmm", "property": "electric field gradients and quadrupole couplings", "method": {"name": "r²SCAN+U (U = 1 eV on uranium)", "program": "dft", "known_error": "In our tests on 74 crystals, none a known magnet or with a U, 83 quadrupole couplings lay typically 10% from the measured ones, but small ones can be far off, and in four salts with nearly degenerate d orbitals Fe's Mössbauer splittings were mostly 1.6 to 3 times too large."}, "notes": ["The gradients are for atoms at rest. Vzz is the tensor's principal value of largest size. A coupling is the size of eQVzz/h, for the isotope's tabulated quadrupole moment Q (Stone, IAEA, INDC(NDS)-0833, 2021). A site's number counts its element's sites in the structure's order.", "Spin–orbit coupling is left out, which can move the gradients at and beside U. In our tests it moved some heavy elements' by next to nothing, and Bi's in Bi₂Se₃ by over half.", "The gradients are those of the magnetic state, whose order, uneven filling of the orbitals or slight distortion can give a site a gradient or an asymmetry that the structure's symmetry forbids. Where it makes a site's atoms differ, the largest is given. An NQR line leaves out the hyperfine field of that order, which would split it.", "The remaining notes are on the crystal's structure and ground state.", "A real form can lie above another if it is made at high pressure or temperature. DFT can also misrank two forms, as r²SCAN puts rutile above anatase, and hcp Co above bcc.", "The ground state's moments on uranium are the spins alone, without the orbital moments that spin–orbit coupling brings. The real moments on uranium, and their order, may be quite different, or they may vanish.", "In our tests on UO₂, CeO₂ and CeF₃, the gap in r²SCAN+U was about 1 to 3 eV too narrow (against the measured gaps in Chen and Kaltsoyannis, J. Phys. Chem. C 126, 11426, 2022; Lukens et al., Chemical Science, 2023; and Itoh et al., Journal of Luminescence, 2009).", "r²SCAN+U can choose the wrong magnetic order, or give one to a crystal that really has none."], "caution": "The crystal's structure or ground state is in some doubt; see the notes after the results.", "structure": {"cell": {"a": 8.469, "b": 13.901, "c": 4.114}, "sites": [["U", "4i", 0, 0.1991, 0], ["O", "4j", 0, 0.1993, 0.5], ["Cl", "2a", 0, 0, 0], ["Cl", "8p", 0.1892, 0.3602, 0]], "relaxed_in": "r²SCAN+U (U = 1 eV on uranium)", "starting_structure": "a calculated one from the Materials Project"}, "values": {"sites": {"U": {"Vzz_1e21_V_per_m2": null}, "O": {"Vzz_1e21_V_per_m2": 2.65, "asymmetry": 0.03, "isotope": "17O", "quadrupole_coupling_size_MHz": 1.64, "highest_NQR_line_MHz": 0.492}, "Cl1": {"Vzz_1e21_V_per_m2": 11.4, "asymmetry": 0.25, "Vzz_axis": "along b (towards a neighbouring U)", "isotope": "35Cl", "quadrupole_coupling_size_MHz": 22.5, "highest_NQR_line_MHz": 11.4}, "Cl2": {"Vzz_1e21_V_per_m2": 6.28, "asymmetry": 0.69, "isotope": "35Cl", "quadrupole_coupling_size_MHz": 12.4, "highest_NQR_line_MHz": 6.67}}}, "ground_state": {"method": "r²SCAN+U", "program": "dft", "energy_above_hull_meV_per_atom": 28, "magnetic_order": "antiferromagnetic"}, "notes_on_the_results": {"notes": ["In 10²¹ V/m², Vzz comes out as −37.7 (asymmetry 0.13) at U. That isn't given as a value, since the f shell may be partly filled, and this calculation can't be relied on for which of its orbitals are filled.", "By Löwdin's projections, Cl1's p orbital along the axis of Vzz holds 1.66 electrons, and the two across it 1.86 each on average; Cl2's p orbital along the axis of Vzz holds 1.67 electrons, and the two across it 1.81 each on average. These counts move charge from anions to cations, so they compare only between sites with like neighbours, and to about 0.03 electron. In our tests such counts followed large changes of a gradient, but not always those of about 10%.", "The remaining notes are on the crystal's structure and ground state.", "The crystal lies 28 meV per atom above another structure of this formula, one from our own calculations in space group C2/m.", "An order of the f orbitals shifts atoms by up to 0.04 Å, which is averaged out in the structure that is given.", "The electrons with a U may settle in several states, and this is the lowest that a search found in this cell."]}, "run_times": {"this_property": ["r²SCAN+U single point with electric field gradients (18 atoms, 192 k-points, spin-polarised): 95 s on 16 vCPUs (AMD EPYC).", "r²SCAN+U single point (18 atoms, 192 k-points, spin-polarised): 2.0 min on 16 vCPUs (AMD EPYC).", "Together these used 57 vCPU-minutes."]}}